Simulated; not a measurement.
{"series": "Crystals in Cmcm with 2 C, 2+4 V and 2 X in the primitive cell: Hall coefficients", "what_changes": "the element X, and at times its site or the structure's type", "about": "These values are gathered from the members' own records, and the series may have further members that aren't given here. A pair of members is compared in the methods that have both. The methods disagree on it if two put it in opposite orders, each by more than any stated margin, and it's otherwise too close to tell if one is within that margin. Signs are counted likewise. A percentage is null where the mean size is within the margin. Agreement between methods doesn't show that they're right.", "quantities": [{"quantity": "the mean weak-field Hall coefficient at 295 K, for equal mean free paths, in 1e-10 m³/C", "methods_and_checks": ["Plane-wave PAW DFT, on perfect crystals at zero pressure, some of which may really be disordered, or stable only at another pressure or temperature. The main method is r²SCAN. Every method takes the main one's 0 K lattice. The transport is semiclassical, and the scattering isn't calculated: all states are assumed to have equal paths. The mean is a third of the Hall tensor's trace, and is negative for electrons. Our Hall coefficients missed their lab check, which was fixed beforehand for equal paths. In 15 nonmagnetic compounds at room temperature, two of them silicides and none an aluminide, the main method's differed from the measured ones by a median 59%, with one sign wrong, and 5 of 14 elements' signs were wrong too. For equal times the compounds' differed by 57%, with no sign wrong. With the phonons' own scattering they differed by 39%, with no sign wrong, in the 14 that gave a value. Most of the measurements are of films or were read off figures, and three doubtful ones were left out. Other studies of three of our worst misses, which we looked for only afterwards, differ from those used by up to tenfold and lie nearer to ours, so these figures may overstate our errors up to twofold."], "members": [{"member": "V3CP (Cmcm)", "note": "In HSE06 the program warned of a possible lower state, with a gap or unpaired spins, though true metals can get that warning too. None was searched for. In r²SCAN its ρλ differs 2.5-fold between directions, so a polycrystal's Hall coefficient can lie far from this mean.", "r²SCAN": -2.04, "PBEsol": -1.71, "LAK": -2.09, "HSE06": -1.53}, {"member": "V3GeC (Cmcm)", "note": "In HSE06 the program warned of a possible lower state, with a gap or unpaired spins, though true metals can get that warning too. None was searched for. In r²SCAN its ρλ differs 2.3-fold between directions, so a polycrystal's Hall coefficient can lie far from this mean.", "r²SCAN": -2.83, "PBEsol": -2.98, "LAK": -2.83, "HSE06": -3.31, "r²SCAN with spin–orbit coupling": -2.88}, {"member": "V3CAs (Cmcm)", "note": "In HSE06 the program warned of a possible lower state, with a gap or unpaired spins, though true metals can get that warning too. None was searched for.", "r²SCAN": -1.43, "PBEsol": -1.52, "LAK": -1.55, "HSE06": -1.76, "r²SCAN with spin–orbit coupling": -1.38}], "agreement": {"margin": 0.05, "all methods": {"on_each_member's_sign": {"agree": 3, "disagree": 0}, "on_each_pair's_order": {"agree": 2, "disagree": 1}}, "PBEsol against r²SCAN": {"on_each_member's_sign": {"agree": 3, "disagree": 0}, "on_each_pair's_order": {"agree": 3, "disagree": 0}, "mean_difference": 0.03, "mean_absolute_difference_as_percent_of_the_mean_size": 9.0, "mean_absolute_difference_in_changes_between_members_as_percent_of_their_mean_size": 34.3}, "LAK against r²SCAN": {"on_each_member's_sign": {"agree": 3, "disagree": 0}, "on_each_pair's_order": {"agree": 3, "disagree": 0}, "mean_difference": -0.0567, "mean_absolute_difference_as_percent_of_the_mean_size": 2.7, "mean_absolute_difference_in_changes_between_members_as_percent_of_their_mean_size": 8.6}, "HSE06 against r²SCAN": {"on_each_member's_sign": {"agree": 3, "disagree": 0}, "on_each_pair's_order": {"agree": 2, "disagree": 1}, "mean_difference": -0.1, "mean_absolute_difference_as_percent_of_the_mean_size": 21.0, "mean_absolute_difference_in_changes_between_members_as_percent_of_their_mean_size": 70.7}, "r²SCAN with spin–orbit coupling against r²SCAN": {"on_each_member's_sign": {"agree": 2, "disagree": 0}, "on_each_pair's_order": {"agree": 1, "disagree": 0}, "mean_difference": 0.0, "mean_absolute_difference_as_percent_of_the_mean_size": 2.3, "mean_absolute_difference_in_changes_between_members_as_percent_of_their_mean_size": 7.1}}}, {"quantity": "the mean weak-field Hall coefficient at 295 K, for equal relaxation times, in 1e-10 m³/C", "methods_and_checks": ["Plane-wave PAW DFT, on perfect crystals at zero pressure, some of which may really be disordered, or stable only at another pressure or temperature. The main method is r²SCAN. Every method takes the main one's 0 K lattice. The transport is semiclassical, and the scattering isn't calculated: all states are assumed to have equal times. The mean is a third of the Hall tensor's trace, and is negative for electrons. Our Hall coefficients missed their lab check, which was fixed beforehand for equal paths. In 15 nonmagnetic compounds at room temperature, two of them silicides and none an aluminide, the main method's differed from the measured ones by a median 59%, with one sign wrong, and 5 of 14 elements' signs were wrong too. For equal times the compounds' differed by 57%, with no sign wrong. With the phonons' own scattering they differed by 39%, with no sign wrong, in the 14 that gave a value. Most of the measurements are of films or were read off figures, and three doubtful ones were left out. Other studies of three of our worst misses, which we looked for only afterwards, differ from those used by up to tenfold and lie nearer to ours, so these figures may overstate our errors up to twofold."], "members": [{"member": "V3CP (Cmcm)", "note": "In HSE06 the program warned of a possible lower state, with a gap or unpaired spins, though true metals can get that warning too. None was searched for. In r²SCAN its ρλ differs 2.5-fold between directions, so a polycrystal's Hall coefficient can lie far from this mean.", "r²SCAN": -2.59, "PBEsol": -2.16, "LAK": -2.64, "HSE06": -2.61}, {"member": "V3GeC (Cmcm)", "note": "In HSE06 the program warned of a possible lower state, with a gap or unpaired spins, though true metals can get that warning too. None was searched for. In r²SCAN its ρλ differs 2.3-fold between directions, so a polycrystal's Hall coefficient can lie far from this mean.", "r²SCAN": -3.31, "PBEsol": -3.8, "LAK": -3.48, "HSE06": -3.5, "r²SCAN with spin–orbit coupling": -3.37}, {"member": "V3CAs (Cmcm)", "note": "In HSE06 the program warned of a possible lower state, with a gap or unpaired spins, though true metals can get that warning too. None was searched for.", "r²SCAN": -2.01, "PBEsol": -2.16, "LAK": -2.02, "HSE06": -1.9, "r²SCAN with spin–orbit coupling": -2.04}], "agreement": {"margin": 0.05, "all methods": {"on_each_member's_sign": {"agree": 3, "disagree": 0}, "on_each_pair's_order": {"agree": 2, "disagree": 0, "too_close_to_tell": 1}}, "PBEsol against r²SCAN": {"on_each_member's_sign": {"agree": 3, "disagree": 0}, "on_each_pair's_order": {"agree": 2, "disagree": 0, "too_close_to_tell": 1}, "mean_difference": -0.07, "mean_absolute_difference_as_percent_of_the_mean_size": 13.5, "mean_absolute_difference_in_changes_between_members_as_percent_of_their_mean_size": 70.8}, "LAK against r²SCAN": {"on_each_member's_sign": {"agree": 3, "disagree": 0}, "on_each_pair's_order": {"agree": 3, "disagree": 0}, "mean_difference": -0.0767, "mean_absolute_difference_as_percent_of_the_mean_size": 2.9, "mean_absolute_difference_in_changes_between_members_as_percent_of_their_mean_size": 12.3}, "HSE06 against r²SCAN": {"on_each_member's_sign": {"agree": 3, "disagree": 0}, "on_each_pair's_order": {"agree": 3, "disagree": 0}, "mean_difference": -0.0333, "mean_absolute_difference_as_percent_of_the_mean_size": 4.0, "mean_absolute_difference_in_changes_between_members_as_percent_of_their_mean_size": 23.1}, "r²SCAN with spin–orbit coupling against r²SCAN": {"on_each_member's_sign": {"agree": 2, "disagree": 0}, "on_each_pair's_order": {"agree": 1, "disagree": 0}, "mean_difference": -0.045, "mean_absolute_difference_as_percent_of_the_mean_size": 1.7, "mean_absolute_difference_in_changes_between_members_as_percent_of_their_mean_size": 2.3}}}, {"quantity": "the transverse magnetoresistance at 295 K, in 10 T and for a path of 10 nm, in %", "methods_and_checks": ["Plane-wave PAW DFT, on perfect crystals at zero pressure, some of which may really be disordered, or stable only at another pressure or temperature. The main method is r²SCAN. Every method takes the main one's 0 K lattice. The transport is semiclassical, and the scattering isn't calculated: all states are assumed to have equal paths. It's a mean over three axes at right angles, and has no lab check."], "members": [{"member": "V3CP (Cmcm)", "note": "In HSE06 the program warned of a possible lower state, with a gap or unpaired spins, though true metals can get that warning too. None was searched for.", "r²SCAN": 1.8, "PBEsol": 2.0, "LAK": 1.8, "HSE06": 1.2}, {"member": "V3GeC (Cmcm)", "note": "In HSE06 the program warned of a possible lower state, with a gap or unpaired spins, though true metals can get that warning too. None was searched for.", "r²SCAN": 2.3, "PBEsol": 2.4, "LAK": 2.2, "HSE06": 2.4, "r²SCAN with spin–orbit coupling": 2.5}, {"member": "V3CAs (Cmcm)", "note": "In HSE06 the program warned of a possible lower state, with a gap or unpaired spins, though true metals can get that warning too. None was searched for.", "r²SCAN": 2.2, "PBEsol": 2.3, "LAK": 2.1, "HSE06": 1.8, "r²SCAN with spin–orbit coupling": 3.1}], "agreement": {"margin": 0.01, "all methods": {"on_each_member's_sign": {"agree": 3, "disagree": 0}, "on_each_pair's_order": {"agree": 2, "disagree": 1}}, "PBEsol against r²SCAN": {"on_each_member's_sign": {"agree": 3, "disagree": 0}, "on_each_pair's_order": {"agree": 3, "disagree": 0}, "mean_difference": 0.133, "mean_absolute_difference_as_percent_of_the_mean_size": 6.3, "mean_absolute_difference_in_changes_between_members_as_percent_of_their_mean_size": 20.0}, "LAK against r²SCAN": {"on_each_member's_sign": {"agree": 3, "disagree": 0}, "on_each_pair's_order": {"agree": 3, "disagree": 0}, "mean_difference": -0.0667, "mean_absolute_difference_as_percent_of_the_mean_size": 3.2, "mean_absolute_difference_in_changes_between_members_as_percent_of_their_mean_size": 20.0}, "HSE06 against r²SCAN": {"on_each_member's_sign": {"agree": 3, "disagree": 0}, "on_each_pair's_order": {"agree": 3, "disagree": 0}, "mean_difference": -0.3, "mean_absolute_difference_as_percent_of_the_mean_size": 17.5, "mean_absolute_difference_in_changes_between_members_as_percent_of_their_mean_size": 140.0}, "r²SCAN with spin–orbit coupling against r²SCAN": {"on_each_member's_sign": {"agree": 2, "disagree": 0}, "on_each_pair's_order": {"agree": 0, "disagree": 1}, "mean_difference": 0.55, "mean_absolute_difference_as_percent_of_the_mean_size": 24.4, "mean_absolute_difference_in_changes_between_members_as_percent_of_their_mean_size": 700.0}}}]}